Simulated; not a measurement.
{"formula": "YAg8Zn4", "space_group": "I4/mmm", "property": "optical response and colour of a metal", "method": {"name": "r²SCAN", "program": "dft", "known_error": "In our tests on 21 metals, its reflectance near 633 nm missed the measured one by 4 percentage points in the median, but by 19 to 28 in copper, TiN and AuAl₂, and in an earlier test by 38 in VN."}, "notes": ["The spectrum is that of independent particles, without local fields or spin–orbit coupling. The free electrons' damping isn't calculated, but taken as 0.1 eV. The transitions between bands are smeared by 0.1 eV, and their lifetimes, which would smooth peaks and dips, are left out.", "A reflectance is a flat surface's at normal incidence, and the colour is that of its mirror reflection in daylight. They and ε are means over polarisations. The film is free-standing and has that mean ε, and the sunlight is AM1.5G. The sphere is far smaller than the wavelength, and a value for a range is a mean over photon energy.", "r²SCAN puts the filled d bands of Ag too high, so any transitions from them begin too low, in a true metal by some tenths of an eV.", "The lowest plasmon is taken as the first energy at which ε₁ rises through zero with an ε₂ under 2, or under 5 if that zero is sharp. The strongest peak of energy loss can lie far higher."], "values": {"unscreened_plasma_energy_of_free_electrons_eV": 5.88, "polarisation_of_plasmon_and_onset": "none, as they are those of the mean ε", "lowest_plasmon_eV": 7.6, "interband_onset_eV": null, "reflectance_percent": {"450 nm": 66, "550 nm": 76, "633 nm": 79, "650 nm": 80}, "permittivity_at_633_nm": {"ε1": -18, "ε2": 11}, "interband_ε2": {"0.5 eV": 91, "0.75 eV": 71, "1 eV": 49, "1.25 eV": 34, "1.5 eV": 18, "2 eV": 10, "3 eV": 5.4, "5 eV": 5.2}, "plasmonic_quality_−ε1/ε2_at_633_nm": 1.6, "colour_CIELAB": {"L*": 90, "a*": 0, "b*": 8, "C*": 8}, "sunlight_absorbed_by_an_opaque_piece_percent": 22, "daylight_through_a_10_nm_film_percent": 35, "width_of_hyperbolic_range_eV": 0.0, "absorption_of_a_small_sphere_in_water_um2_per_um3": {"400 to 700 nm": 25, "700 to 1350 nm": 2.4}, "mean_interband_ε2_from_800_to_2500_nm": 50}, "structure": {"cell": {"a": 9.304, "c": 5.167}, "sites": [["Y", "2a", 0, 0, 0], ["Ag", "8i", 0.3481, 0, 0], ["Ag", "8j", 0.2845, 0.5, 0], ["Zn", "8f", 0.25, 0.25, 0.25]], "relaxed_in": "r²SCAN", "starting_structure": "a calculated one from the Open Quantum Materials Database"}, "ground_state": {"method": "r²SCAN", "program": "dft", "energy_above_hull_meV_per_atom": 3, "magnetic_order": "none"}, "notes_on_the_results": {"notes": ["With the transitions between bands, the lowest plasmon lies at 7.60 eV, where the mean ε₁ rises through zero and ε₂, with the free electrons' part, is 1.7. By axis, the lowest plasmons are: 7.54 eV across c and 7.69 eV along c.", "Up to 8 eV, the mean ε₂ of the transitions between bands has a local peak of 6.4 at 4.4 eV. It is already over 1 at 0.3 eV, the lowest energy that is looked at, so no onset is given. A clear window, in which it stays under 1 just above the plasmon, is looked for only where the plasmon lies under 5 eV.", "The absorption of a small sphere of it in water has no strong, clear peak between 0.5 and 5 eV, but rises to 100 μm² per μm³ by 5 eV. The sphere's plasmon needs ε₁ near −3.5 and a small ε₂.", "From 7.55 eV to 7.68 eV, ε₁ is negative for one polarisation and positive for another. But to count as hyperbolic it has to be larger in size than ε₂ in both, and no such range is 0.05 eV wide. Within that stretch it comes nearest at 7.64 eV, where ε is 0.12 + 1.8i across c and −0.09 + 1.4i along c."]}, "run_times": {"this_property": ["r²SCAN single point with independent-particle optics (13 atoms, 320 k-points, 80-point k-mesh for the optics, 180 bands, k·p interpolation between the k-points): 90 s on 4 vCPUs (AMD EPYC)."]}}